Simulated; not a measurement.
{"formula": "Ni8Pd6Cu", "space_group": "P-1", "property": "magnetic ground state among collinear orders", "method": {"name": "r²SCAN", "program": "dft", "known_error": "On metals of V to Ni other than oxides and halides in our tests, it told rightly whether a magnet has a net moment or is an antiferromagnet in 82 of 96, made strong magnets' net moments 14% too large on average, and gave moments to 13 of 22 that have no magnetic order. Its competing phases and elements may have used any of our builds. Put on one zero, their energies agreed within 0.13 meV per atom in nine of ten, but about one magnetic run in fifty ended in another state."}, "notes": ["The moments are spins alone, and a site's is that within a sphere whose radius is about 0.4 of its atom's shortest bond.", "A label such as Ni1 counts that element's sites, in the structure's order.", "Moments that are too large can reverse the polarisation's sign, as they do in iron.", "In our tests r²SCAN made most magnetic metals' net moments too large, a few by over half. A weak moment can be several times too large, and even a large one may not be real."], "caution": "Some of these results are doubtful; see the notes after them.", "structure": {"cell": {"a": 5.712, "b": 5.875, "c": 5.879, "alpha": 95.05, "beta": 106.31, "gamma": 91.84}, "sites": [["Ni", "2i", 0.0002, 0.6653, 0.665], ["Ni", "2i", 0.3938, 0.4759, 0.6554], ["Ni", "2i", 0.3942, 0.1453, 0.3234], ["Ni", "2i", 0.398, 0.8093, 0.9868], ["Pd", "2i", 0.2139, 0.407, -0.0008], ["Pd", "2i", 0.2158, 0.0718, 0.665], ["Pd", "2i", 0.2161, 0.7378, 0.3343], ["Cu", "1a", 0, 0, 0]], "relaxed_in": "r²SCAN", "starting_structure": "a calculated one from the Alexandria database"}, "values": {"magnetic_order": "ferromagnetic", "kind_of_order_is_decided_in_this_method": true, "net_moment_μB_per_formula_unit": 8.08, "magnetisation_T": 0.5, "site_moments_μB": {"Ni1": 0.95, "Ni2": 0.93, "Ni3": 0.92, "Ni4": 0.9, "Pd1": 0.24, "Pd2": 0.24, "Pd3": 0.22}, "spin_polarisation_at_fermi_level_percent": -69, "list_of_orders": [{"order": "parallel spins", "energy_meV_per_magnetic_atom": 0}, {"order": "spins opposed in none of the Ni3–Ni4 pairs at 2.47 Å, all of the Ni4–Ni4 pairs at 2.47 Å, none of the Ni1–Ni2 pairs at 2.56 Å, none of the Ni1–Ni3 pairs at 2.56 Å and none of the Ni2–Ni4 pairs at 2.82 Å", "energy_meV_per_magnetic_atom": 49}, {"order": "spins opposed in none of the Ni3–Ni4 pairs at 2.47 Å, none of the Ni4–Ni4 pairs at 2.47 Å, half of the Ni1–Ni2 pairs at 2.56 Å, none of the Ni1–Ni3 pairs at 2.56 Å and none of the Ni2–Ni4 pairs at 2.82 Å", "energy_meV_per_magnetic_atom": 53}, {"order": "spins opposed in all of the Ni3–Ni4 pairs at 2.47 Å, none of the Ni4–Ni4 pairs at 2.47 Å, half of the Ni1–Ni2 pairs at 2.56 Å, none of the Ni1–Ni3 pairs at 2.56 Å and none of the Ni2–Ni4 pairs at 2.82 Å", "energy_meV_per_magnetic_atom": 82}]}, "ground_state": {"method": "r²SCAN", "program": "dft", "energy_above_hull_meV_per_atom": 62}, "notes_on_the_results": {"notes": ["By their coarse meshes of k-points, the list's energies can be several meV off.", "The polarisation is averaged over about 0.1 eV, and is negative since it favours the minority spin.", "This is the lowest state found from 41 collinear starts. The list's distances and energies, per Ni, are from rougher runs with fewer k-points, on the structure relaxed from parallel spins. With the two compared states relaxed and with the full k-points, the best other state lies 44 meV per Ni higher. The list leaves out further states, from +55 up."]}}